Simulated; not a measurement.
{"material": "amorphous SiO₂/largely crystalline HfO₂ with an oxide layer of V", "family": "dipole layers between amorphous silica and largely crystalline hafnia", "design": {"dopant": "V", "codopant": null, "share": 50}, "added_cations_1e14_per_cm2": {"V": 7.26}, "method": "Learned potentials made this structure. NEP89 quenched the two films, and PET-MAD relaxed them, and then, with every mass set to 25 u, melted the middle of the stack at 5000 K, held it at 3200 K for 4.5 ps, cooled it to 1400 K in 9 ps and then to 100 K, and relaxed it. r²SCAN at 500 eV (PAW, Γ point, dipole correction) then relaxed it for up to 12 steps, towards 0.12 eV/Å. Atoms tagged 0 stayed where the potentials put them, and those tagged 2 moved as one body. The undoped stacks' and crystalline oxides' values were calculated beforehand in the DFT code, with the same PAW files. A threshold shift is the vacuum step of a blank, which is the same stack with a layer of HfO₂, less this stack's.", "check_against_measurements": "This method missed its check: for six elements, differences between mean shifts were 0.32 V off, where 0.25 was allowed and predicting no change gives 0.44. That supports a large change's direction, and not its size. The other quantities are unchecked. No measured shift was compared for V.", "limits": "There is no silicon channel, gate metal or fixed charge, and the layer was put at the interface by hand. The potentials have no explicit long-range electrostatics. PET-MAD's energies favour large dipoles more than r²SCAN's do, so it probably exaggerates differences between layers. The slab's free faces can set its gap. The melt's height is fixed by an assumed volume for each oxide, which the added thickness mostly repeats.", "note": "This is one small glass. Its step scatters from glass to glass by 0.6 to 1.2 V, depending on the layer, so only the mean of many is a prediction. A state's shares are as the DFT code divides it among the atoms, and another division would give other shares.", "zero_of_the_shifts": "The blank only adds HfO₂ to HfO₂, which should shift nothing, yet its vacuum step lies 0.26 ± 0.05 V from that of the stack with no layer, for an unknown cause. So the zero of these shifts is unsure by about that much, and those from the blank were mostly more negative than the measured ones.", "threshold_shift_of_all_cells_V": {"mean": -0.254, "standard_error": 0.067, "cells": 125, "mean_from_the_stack_with_no_layer": 0.003}, "r2SCAN": {"vacuum_step_hafnia_less_silica_eV": -1.392, "slab_gap_eV": 1.657, "highest_filled_state_shares": {"Si": 0.07, "O": 0.93, "Hf": 0.0, "V": 0.0}, "lowest_empty_state_shares": {"Si": 0.0, "O": 0.24, "Hf": 0.02, "V": 0.74}, "threshold_shift_V": -0.691, "largest_force_left_eV_per_angstrom": 0.102, "dopants": {"V": {"effective_coordination_number": 4.06, "oxygen_bond_angstrom": 1.737, "share_of_its_oxygens_on_Si": 0.16, "share_of_its_oxygens_on_Hf": 0.78}}, "Si_O_Si_bridges": 43, "oxygens_on_one_Si": 9, "O_O_bonds": 0}, "structure_from_the_learned_potentials": {"cell_angstrom": [10.5, 10.5, 30.0], "elements": "Si Si Si O O Si O Si O O O O O Si O Si O Si O O O Si O O Si O O O O O Si Si Si O Si Si O Si O O O O Si O Si O O O O O Si Si O O O Si Si O O O Si O O Si O O O O O O O O Hf O O O Hf O O O O O O O O O O O Hf Hf O O O O Hf O Hf Hf Hf Hf Hf O O O O Hf O Hf O Hf Hf O O O O Hf O O Hf O Hf Hf Hf O O Hf Hf O Hf Hf O O O O Hf O O O O O O O O O O O O O V O O O O O O V O O O O O V V V O O O V V O O V", "tags": "1000001001111010101000100000111111001100000110100011111111101111011010001222122122122221111112211121212112121222112111222112211122122121112212211111111111111111111111111111", "positions_angstrom": [[3.76, 6.192, 14.39], [4.351, 6.326, 8.852], [2.448, 8.462, 8.003], [2.838, 4.144, 6.163], [7.627, 9.33, 5.305], [5.653, 1.527, 7.752], [5.375, 0.516, 8.933], [7.677, 0.293, 6.0], [6.146, 0.677, 6.433], [0.414, 4.976, 12.704], [6.517, 7.559, 12.001], [3.9, 5.694, 12.883], [5.426, 1.829, 12.013], [7.079, 5.138, 6.105], [7.299, 9.675, 10.623], [1.261, 4.443, 6.413], [3.868, 6.136, 10.377], [0.442, 7.311, 6.354], [4.744, 9.198, 10.718], [1.574, 8.473, 6.62], [0.241, 3.421, 5.612], [9.214, 2.897, 5.928], [6.024, 5.067, 11.405], [8.537, 1.519, 5.269], [8.112, 7.9, 5.935], [5.745, 7.101, 8.694], [7.882, 7.853, 7.556], [10.353, 6.924, 7.804], [10.061, 4.136, 10.294], [9.49, 10.19, 11.988], [0.036, 7.644, 9.321], [8.863, 10.073, 10.485], [7.197, 6.19, 11.442], [0.03, 6.618, 10.574], [7.291, 6.694, 8.545], [4.309, 4.074, 6.842], [6.074, 9.994, 12.94], [6.14, 9.098, 11.582], [3.362, 9.729, 8.351], [4.557, 2.524, 7.154], [8.149, 4.062, 5.544], [8.451, 0.153, 7.417], [8.473, 1.536, 8.286], [9.542, 8.877, 9.646], [4.156, 10.298, 9.655], [7.405, 5.312, 7.697], [1.492, 8.327, 9.293], [3.285, 7.091, 7.917], [7.002, 2.208, 8.356], [9.685, 7.836, 5.501], [6.281, 1.11, 13.191], [10.011, 5.338, 11.423], [7.883, 6.528, 9.994], [8.533, 5.585, 12.126], [1.167, 2.062, 9.411], [9.234, 0.659, 13.274], [3.87, 2.009, 11.609], [8.962, 1.029, 9.744], [9.092, 10.416, 14.706], [4.376, 4.826, 8.276], [4.386, 5.079, 11.49], [10.153, 0.894, 16.975], [3.733, 3.6, 11.28], [0.522, 3.416, 9.21], [0.984, 4.418, 8.033], [3.426, 0.995, 10.441], [5.775, 1.633, 14.617], [9.368, 2.627, 7.526], [8.616, 9.583, 18.089], [7.318, 6.586, 5.371], [1.026, 5.926, 5.775], [5.529, 4.662, 5.916], [1.799, 9.62, 20.726], [3.805, 6.373, 22.909], [6.292, 1.127, 24.668], [3.805, 9.873, 22.91], [5.764, 2.942, 20.491], [6.334, 6.374, 22.711], [1.087, 6.369, 22.732], [0.103, 4.542, 21.127], [6.291, 4.625, 24.665], [3.493, 1.12, 24.728], [5.212, 7.908, 21.056], [8.732, 8.121, 24.731], [1.047, 4.62, 24.688], [6.292, 8.13, 24.661], [9.061, 2.866, 22.916], [0.751, 9.901, 19.054], [6.003, 9.897, 20.493], [1.629, 3.217, 20.583], [2.344, 5.159, 20.249], [6.376, 6.403, 19.231], [4.965, 4.787, 21.091], [6.334, 9.88, 22.707], [2.344, 6.37, 24.311], [10.486, 8.768, 16.464], [7.265, 6.804, 20.903], [0.738, 4.77, 14.637], [10.179, 1.118, 23.211], [5.471, 1.458, 16.573], [7.585, 9.872, 24.296], [8.976, 6.245, 20.062], [1.088, 9.872, 22.73], [7.359, 4.017, 20.184], [4.917, 5.46, 15.264], [2.343, 2.869, 24.311], [6.517, 4.533, 17.253], [10.176, 4.618, 23.214], [2.297, 1.167, 20.625], [7.585, 6.371, 24.298], [2.344, 9.871, 24.312], [9.061, 9.869, 22.914], [10.484, 8.346, 21.069], [10.284, 0.849, 21.125], [6.336, 2.87, 22.708], [9.186, 10.062, 20.125], [2.484, 7.674, 20.449], [5.085, 1.126, 21.169], [7.584, 2.868, 24.297], [3.492, 8.12, 24.728], [4.923, 4.623, 23.192], [1.376, 10.184, 17.16], [4.048, 6.302, 20.046], [1.089, 2.865, 22.729], [3.807, 2.872, 22.912], [8.019, 5.019, 18.628], [0.649, 6.414, 20.422], [2.757, 8.627, 16.965], [4.922, 8.124, 23.19], [4.924, 1.123, 23.191], [5.402, 7.626, 16.885], [1.048, 8.122, 24.688], [8.731, 4.618, 24.729], [0.834, 2.825, 18.806], [10.177, 8.121, 23.213], [2.338, 5.825, 15.003], [7.548, 0.666, 20.258], [4.356, 3.147, 16.619], [1.048, 1.122, 24.688], [8.734, 1.117, 24.73], [6.168, 9.362, 18.519], [9.062, 6.37, 22.919], [3.491, 4.622, 24.726], [8.571, 2.998, 18.076], [1.826, 0.47, 15.242], [2.917, 1.456, 12.82], [10.002, 4.979, 17.983], [3.68, 2.951, 19.873], [1.695, 1.634, 14.032], [2.047, 3.151, 14.594], [10.304, 6.241, 15.67], [2.876, 0.982, 17.841], [8.356, 6.999, 17.506], [4.701, 10.185, 16.061], [3.825, 9.948, 19.812], [3.652, 1.166, 19.354], [10.34, 3.446, 15.895], [5.392, 1.634, 18.712], [7.498, 1.14, 16.651], [3.988, 7.813, 14.543], [7.861, 1.479, 12.993], [10.125, 7.198, 17.06], [10.134, 3.319, 17.618], [4.91, 4.74, 16.862], [7.367, 9.064, 16.041], [0.642, 7.075, 18.398], [7.755, 8.676, 20.737], [4.218, 8.573, 16.121], [7.08, 8.36, 17.497], [0.059, 1.634, 13.371], [4.067, 5.546, 18.119], [8.745, 0.039, 16.492]]}, "structure_after_r2SCAN": {"cell_angstrom": [10.5, 10.5, 30.0], "elements": "Si Si Si O O Si O Si O O O O O Si O Si O Si O O O Si O O Si O O O O O Si Si Si O Si Si O Si O O O O Si O Si O O O O O Si Si O O O Si Si O O O Si O O Si O O O O O O O O Hf O O O Hf O O O O O O O O O O O Hf Hf O O O O Hf O Hf Hf Hf Hf Hf O O O O Hf O Hf O Hf Hf O O O O Hf O O Hf O Hf Hf Hf O O Hf Hf O Hf Hf O O O O Hf O O O O O O O O O O O O O V O O O O O O V O O O O O V V V O O O V V O O V", "tags": "1000001001111010101000100000111111001100000110100011111111101111011010001222122122122221111112211121212112121222112111222112211122122121112212211111111111111111111111111111", "positions_angstrom": [[3.871, 6.281, 14.362], [4.351, 6.326, 8.852], [2.448, 8.462, 8.003], [2.838, 4.144, 6.163], [7.627, 9.33, 5.305], [5.653, 1.527, 7.752], [5.426, 0.458, 8.895], [7.677, 0.293, 6.0], [6.146, 0.677, 6.433], [0.457, 5.062, 12.689], [6.502, 7.578, 12.002], [3.928, 5.713, 12.875], [5.439, 1.844, 11.916], [7.079, 5.138, 6.105], [7.304, 9.652, 10.595], [1.261, 4.443, 6.413], [3.863, 6.143, 10.373], [0.442, 7.311, 6.354], [4.736, 9.251, 10.743], [1.574, 8.473, 6.62], [0.241, 3.421, 5.612], [9.214, 2.897, 5.928], [6.03, 5.078, 11.386], [8.537, 1.519, 5.269], [8.112, 7.9, 5.935], [5.745, 7.101, 8.694], [7.882, 7.853, 7.556], [10.353, 6.924, 7.804], [10.048, 4.187, 10.302], [9.494, 10.159, 11.954], [0.038, 7.657, 9.309], [8.861, 10.066, 10.453], [7.194, 6.212, 11.447], [0.017, 6.665, 10.582], [7.291, 6.694, 8.545], [4.309, 4.074, 6.842], [6.124, 10.052, 12.923], [6.146, 9.125, 11.583], [3.362, 9.729, 8.351], [4.557, 2.524, 7.154], [8.149, 4.062, 5.544], [8.451, 0.153, 7.417], [8.473, 1.536, 8.286], [9.544, 8.895, 9.591], [4.176, 10.311, 9.629], [7.405, 5.312, 7.697], [1.499, 8.325, 9.293], [3.285, 7.091, 7.917], [7.002, 2.208, 8.356], [9.685, 7.836, 5.501], [6.326, 1.18, 13.098], [10.008, 5.386, 11.432], [7.877, 6.541, 9.997], [8.532, 5.618, 12.141], [1.119, 2.087, 9.476], [9.222, 0.7, 13.172], [3.882, 2.02, 11.534], [8.952, 1.034, 9.744], [8.975, 10.49, 14.609], [4.376, 4.826, 8.276], [4.394, 5.091, 11.484], [10.013, 0.924, 16.918], [3.713, 3.622, 11.294], [0.512, 3.451, 9.235], [0.984, 4.418, 8.033], [3.456, 1.081, 10.304], [5.874, 1.776, 14.517], [9.368, 2.627, 7.526], [8.604, 9.432, 18.077], [7.318, 6.586, 5.371], [1.026, 5.926, 5.775], [5.529, 4.662, 5.916], [1.735, 9.701, 20.609], [3.752, 6.413, 22.773], [6.239, 1.167, 24.532], [3.752, 9.912, 22.774], [5.681, 3.066, 20.316], [6.281, 6.413, 22.575], [1.034, 6.409, 22.596], [0.008, 4.552, 20.996], [6.238, 4.664, 24.529], [3.439, 1.159, 24.592], [5.146, 7.878, 20.871], [8.679, 8.161, 24.595], [0.993, 4.66, 24.552], [6.239, 8.169, 24.525], [9.008, 2.906, 22.78], [0.699, 9.955, 18.945], [5.973, 9.915, 20.405], [1.56, 3.227, 20.487], [2.215, 5.184, 20.1], [6.59, 6.743, 18.76], [4.915, 4.926, 20.931], [6.281, 9.92, 22.571], [2.29, 6.41, 24.175], [10.388, 8.954, 16.275], [7.124, 6.721, 20.677], [0.899, 4.835, 14.59], [10.126, 1.158, 23.075], [5.452, 1.586, 16.442], [7.532, 9.911, 24.16], [8.938, 6.332, 19.898], [1.035, 9.911, 22.594], [7.203, 4.36, 20.012], [5.097, 5.634, 15.221], [2.29, 2.908, 24.175], [6.464, 4.474, 17.211], [10.123, 4.658, 23.078], [2.297, 1.216, 20.552], [7.531, 6.411, 24.162], [2.29, 9.91, 24.176], [9.008, 9.909, 22.778], [10.416, 8.378, 20.949], [10.266, 0.851, 20.998], [6.283, 2.909, 22.572], [9.146, 10.001, 20.067], [2.359, 7.736, 20.314], [5.069, 1.207, 21.012], [7.531, 2.907, 24.161], [3.439, 8.16, 24.592], [4.87, 4.662, 23.056], [1.307, 10.304, 17.069], [3.83, 6.372, 19.935], [1.036, 2.904, 22.593], [3.754, 2.911, 22.776], [8.11, 5.096, 18.39], [0.508, 6.436, 20.246], [2.62, 8.777, 16.798], [4.869, 8.164, 23.054], [4.871, 1.162, 23.055], [5.183, 7.823, 16.823], [0.995, 8.162, 24.552], [8.677, 4.657, 24.593], [0.801, 2.669, 18.738], [10.124, 8.16, 23.077], [2.524, 5.796, 15.074], [7.53, 0.627, 20.137], [4.273, 3.272, 16.444], [0.995, 1.162, 24.552], [8.681, 1.157, 24.594], [6.131, 9.434, 18.438], [9.009, 6.41, 22.783], [3.438, 4.662, 24.59], [8.549, 3.087, 17.848], [1.805, 0.614, 15.179], [2.952, 1.348, 12.712], [10.168, 4.91, 18.084], [3.63, 3.024, 19.824], [1.708, 1.66, 13.877], [2.129, 3.194, 14.319], [10.475, 6.327, 15.557], [2.843, 1.066, 17.791], [8.491, 6.896, 17.225], [4.664, 10.363, 15.971], [3.794, 9.993, 19.715], [3.649, 1.211, 19.275], [10.544, 3.506, 15.865], [5.342, 1.777, 18.582], [7.422, 1.001, 16.636], [3.966, 7.91, 14.411], [7.891, 1.554, 12.822], [10.151, 7.342, 16.865], [10.188, 3.29, 17.548], [4.898, 4.82, 16.768], [7.361, 8.901, 16.047], [0.596, 7.176, 18.246], [7.677, 8.613, 20.692], [4.122, 8.737, 15.984], [7.099, 8.338, 17.596], [0.056, 1.657, 13.261], [4.07, 5.634, 18.049], [8.691, -0.048, 16.388]]}, "run_times": ["melt and quench of 2 cells with the learned potential PET-MAD, 64 runs (172 atoms): 2,081 to 5,936 s each on 4 vCPUs (AMD EPYC, Intel Xeon).", "r²SCAN relaxation, 128 runs (172 atoms): 104 to 733 s each on 16 vCPUs (AMD EPYC, Intel Xeon).", "HSE06 single point, 4 runs (172 atoms): 557 to 805 s each on 16 vCPUs (AMD EPYC)."]}